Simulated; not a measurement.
{"formula": "MgScVO4", "space_group": "C2/m", "property": "refractive index and optical absorption", "method": {"name": "r²SCAN+U by independent particles, moved to HSE06's gap, without excitons, local fields, phonons or spin–orbit coupling", "program": "dft", "known_error": "We have no test on magnets, and in our tests on 54 other crystals with direct gaps over 1.2 eV, it missed the refractive index measured below the gap by 3% on average."}, "notes": ["In a magnet one shift for all transitions is crude, and those within an ion's own shell, which colour many such crystals, are missing.", "The onsets share the error of HSE06's gap. In our tests on seven magnetic oxides of Ti or V, HSE06's gap was 0.9 to 2.2 eV wider than the measured one.", "The remaining notes are on the crystal's structure and ground state.", "In our tests on oxides, the gap in r²SCAN with a U missed measured ones by 0.5 eV on average, and was about as often too wide as too narrow.", "r²SCAN+U can choose the wrong magnetic order, or give one to a crystal that really has none.", "With a U, an order of the d orbitals can distort a crystal far more than it really does."], "values": {"refractive_index_at_long_wavelengths": 1.96, "electronic_permittivity": 3.83, "refractive_index_at_589_nm": 2.02, "refractive_index_at_589_nm_by_polarisation": {"at 46° from c": 1.96, "at 11° from a": 1.96, "along b": 2.13}, "birefringence_at_long_wavelengths": 0.1, "birefringence_at_589_nm": 0.176, "abbe_number": 14, "onset_of_direct_absorption_at_1_per_μm_eV": 3.12, "onset_above_band_gap_eV": 0.07, "onset_of_direct_absorption_at_10_per_μm_eV": 3.12, "direct_absorption_at_589_nm_per_μm": 0, "efficiency_of_an_ideal_solar_cell_0.5_μm_thick_by_direct_absorption_percent": 2.5}, "structure": {"cell": {"a": 10.541, "b": 5.994, "c": 6.14, "beta": 125.31}, "sites": [["Mg", "4i", 0.3772, 0, 0.6262], ["Sc", "2a", 0, 0, 0], ["Sc", "2c", 0, 0, 0.5], ["V", "4e", 0.25, 0.25, 0], ["O", "4i", 0.2448, 0, 0.2243], ["O", "4i", 0.2454, 0, 0.7703], ["O", "8j", 0.0131, 0.2353, 0.7622]], "relaxed_in": "r²SCAN+U (U = 1 eV on V)", "starting_structure": "a calculated one from the Alexandria database"}, "ground_state": {"method": "r²SCAN+U", "program": "dft", "energy_above_hull_meV_per_atom": 34, "magnetic_order": "antiferromagnetic"}, "notes_on_the_results": {"notes": ["Every transition is moved up by 1.52 eV, which makes the least direct gap 3.12 eV, as in HSE06. The band gap in HSE06 is 3.05 eV, and without phonons nothing is absorbed between the two.", "The transition across r²SCAN+U's least direct gap is forbidden or nearly so: its Kane energy 2|p|²/m is under 0.01 eV. No transition at that point up to 3.0 eV higher has a mean Kane energy of 1 eV. But absorption is strong just above that gap, so the transition across the least direct gap doesn't describe the edge.", "Some polarisation reaches 1 per μm at 3.12 eV, and each has done so by 3.87 eV. But they don't all reach it at once until 4.17 eV.", "Up to 10 eV, the mean ε₂, smoothed by 0.1 eV, has peaks of 0.34 at 4.2 eV, 1.3 at 5.6 eV and 1.7 at 6.8 eV.", "Sunlight (AM1.5G) offers 1.6 mA/cm² above the band gap of 3.05 eV, of which a film 500 nm thick on a mirror, with no reflection at its front, absorbs 1.0 by direct transitions. With only the radiative loss of a perfect absorber with that gap, a film's efficiency would be 2.5%.", "The remaining notes are on the crystal's structure and ground state.", "The crystal's structure is within 0.1 Å of space group Imma.", "The crystal's relaxation began in space group Imma with 14 atoms in the primitive cell, and didn't keep that symmetry."]}, "run_times": {"this_property": ["HSE06 single point with band energies (28 atoms, 24 k-points, bands at 9 k-points, spin-polarised): 2.0 min on 16 vCPUs (AMD EPYC).", "r²SCAN+U single point with independent-particle optics (28 atoms, 120 k-points, 60-point k-mesh for the optics, 230 bands, k·p interpolation between the k-points, spin-polarised): 1.8 min on 16 vCPUs (AMD EPYC).", "r²SCAN+U single point with independent-particle optics (28 atoms, 120 k-points, 1 k-point for the optics, 78 empty bands, spin-polarised): 93 s on 16 vCPUs (AMD EPYC).", "Together these used 86 vCPU-minutes."]}}